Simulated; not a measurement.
{"formula": "Tb2CoGa8", "space_group": "P4/mmm", "property": "relaxed structure and formation energy", "method": {"name": "r²SCAN", "program": "our DFT code", "known_error": "On compounds of trivalent lanthanides with 4f in the core in our tests, it missed measured volumes by 1.5% and five formation enthalpies by 0.1 eV per atom on average. Its competing phases and elements may have used one too. Put on one zero, their energies agreed within 0.13 meV per atom in nine of ten, but about one magnetic run in fifty ended in another state."}, "notes": ["A learned potential took the relaxation's first steps, and DFT finished it. No distortion of lower symmetry was looked for, except any that an order of spins or orbitals brings, so the crystal may be unstable against one.", "The hull is built from a list of measured and predicted phases of these elements, in the same method. Most of those were relaxed by a learned potential and then loosely by DFT, which in a few left the potential's cell as it was.", "The states at the Fermi level are averaged over about 0.1 eV.", "A label such as Ga1 counts that element's sites, in the structure's order.", "Our list of phases has no other structure of this formula, so none was compared.", "Tb is calculated as trivalent, with its 4f electrons held in the core, so their moment and levels are left out. Its PAW file is pslibrary's, regenerated with an added f projector that was set by agreement with VASP.", "Holding 4f in the core leaves false steps in formation energy from one lanthanide to the next. The energy above the hull mostly cancels these steps. r²SCAN puts the magnetic metals Cr, Fe and Co too low in energy beside many of their compounds, so one that has been made can seem unstable, most of all where that element is among its competing phases. In our tests, the formation energies of CoSb, Co₂P, Zr₂Co, HfCo₂, FeGe, FeSi and Cr₃Si lay about 0.1 to 0.2 eV per atom above measured ones, but those of Pt's alloys with Cr or Fe (CrPt₃, FePt, FePt₃ and Fe₃Pt) lay about as far below. A frozen 4f shell overstates the lanthanides' contraction. In our r²SCAN tests against measured cells, insulators' volumes were typically 2% too large with Pr or Nd and 1 to 2% too small with Dy to Tm, against 0.5% too large with Y, La or Lu."], "structure": {"cell": {"a": 4.206, "c": 11.027}, "sites": [["Tb", "2g", 0, 0, 0.3055], ["Co", "1a", 0, 0, 0], ["Ga", "2e", 0, 0.5, 0.5], ["Ga", "2h", 0.5, 0.5, 0.3024], ["Ga", "4i", 0, 0.5, 0.1151]], "relaxed_in": "r²SCAN", "before_relaxation": {"source": "a calculated one from the Materials Project", "space_group": "P4/mmm", "cell": {"a": 4.198, "c": 11.053}, "sites": [["Tb", "2g", 0, 0, 0.305], ["Co", "1a", 0, 0, 0], ["Ga", "2e", 0, 0.5, 0.5], ["Ga", "2h", 0.5, 0.5, 0.3048], ["Ga", "4i", 0, 0.5, 0.1147]]}}, "values": {"formation_energy_eV_per_atom": -0.498, "energy_above_hull_meV_per_atom": 18, "band_gap_eV": 0.0, "states_at_fermi_level_per_eV_per_atom": 0.32, "unenhanced_sommerfeld_coefficient_mJ_per_K2_per_mol_of_atoms": 0.76, "density_g_per_cm3": 7.96, "volume_Å3_per_atom": 17.73, "magnetic_order_without_4f_moments": "none", "dimensions_of_bonding": 3, "is_polar": false, "nearest_neighbours_Å": {"Co–Ga": 2.46, "Ga–Ga": 2.54, "Tb–Ga": 2.97}, "neighbours": {"Tb": "12 Ga (8 at 2.97 and 4 at 3.00 Å)", "Co": "8 Ga at 2.46 Å [cube]", "Ga1": "8 Ga (4 at 2.97 and 4 at 3.03 Å) and 4 Tb at 3.00 Å [cuboctahedron]", "Ga2": "8 Ga (4 at 2.95 and 4 at 3.03 Å) and 4 Tb at 2.97 Å [cuboctahedron]", "Ga3": "2 Co at 2.46 Å, 7 Ga (1 at 2.54, 2 at 2.95 and 4 at 2.97 Å) and 2 Tb at 2.97 Å"}, "shortest_distances_of_other_pairs_Å": {"Tb–Co": 3.37}, "lowest_mixture_of_other_formulas": [{"formula": "Tb4Co3Ga16", "space_group": "P4/mmm", "share_of_atoms": 0.697, "formation_energy_eV_per_atom": -0.528, "structure_is_from": "the Materials Project"}, {"formula": "TbGa3", "space_group": "P6_3/mmc", "share_of_atoms": 0.162, "formation_energy_eV_per_atom": -0.602, "structure_is_from": "the Materials Project"}, {"formula": "TbGa6", "space_group": "P4/nbm", "share_of_atoms": 0.141, "formation_energy_eV_per_atom": -0.357, "structure_is_from": "the Materials Project"}], "energy_above_that_mixture_meV_per_atom": 18}, "measured": ["The measured magnetic order of its Tb atoms is antiferromagnetic, down to 1.8 K, by magnetic susceptibility, on a single crystal (Joshi et al., arXiv:0801.4518, 2008). The calculation holds the 4f electrons of Tb in the core, and so leaves out their moments.", "The measured Néel temperature of its Tb atoms is 27.5 K, from the heat capacity, on a single crystal (Joshi et al., arXiv:0903.1607, 2009). The calculation holds the 4f electrons of Tb in the core, and so leaves out their moments.", "The measured direction of the moments of its Tb atoms is along c, down to 1.8 K, by magnetic susceptibility, on a single crystal (Joshi et al., arXiv:0801.4518, 2008). The calculation holds the 4f electrons of Tb in the core, and so leaves out their moments.", "The measured Weiss temperature is −58 K, along a, with the field along a, from the magnetic susceptibility, on a single crystal (Joshi et al., arXiv:0801.4518, 2008). The calculation holds the 4f electrons of Tb in the core, and so leaves out their moments.", "The measured Weiss temperature is −16 K, along c, from the magnetic susceptibility, on a single crystal (Joshi et al., arXiv:0801.4518, 2008). The calculation holds the 4f electrons of Tb in the core, and so leaves out their moments.", "The measured effective moment of the f ion is 9.66 μB, along c, up to 300 K, from the magnetic susceptibility, on a single crystal (Joshi et al., arXiv:0801.4518, 2008).", "The measured effective moment of the f ion is 9.55 μB, in the basal plane, with the field along a, up to 300 K, from the magnetic susceptibility, on a single crystal (Joshi et al., arXiv:0801.4518, 2008).", "A real order can be non-collinear, or repeat over a longer distance than any of the few arrangements that are calculated."], "notes_on_the_results": {"notes": ["The formation energy is relative to hcp Tb (taken without spin, though weak 5d moments would lower it by about 20 meV per atom), ferromagnetic fcc Co (lower in r²SCAN than its usual form) and α-Ga.", "The relaxed crystal is itself among the listed phases, one from the Materials Project, and the Materials Project or the COD lists a sample in its space group.", "No lower state came from starting with parallel or opposed spins."]}, "run_times": {"relaxation_and_ground_state": ["The learned potential PET-OMat, first guess at the structure, which DFT may not use (11 atoms): 9 s on 4 vCPUs (AMD EPYC).", "Our DFT code, r²SCAN single point, 7 runs (11 atoms): from 5 s (196 k-points, light settings) to 23 s (432 k-points) on 4 vCPUs (AMD EPYC), summing to 94 s.", "Our DFT code, r²SCAN single point, 3 runs (22 atoms, spin-polarised, light settings): from 16 s (100 k-points) to 25 s (128 k-points) on 16 vCPUs (AMD EPYC), summing to 60 s.", "Our DFT code, r²SCAN relaxation (11 atoms, 196 k-points, 5 steps): 10 s on 16 vCPUs (AMD EPYC).", "Our DFT code, r²SCAN single point with band energies (11 atoms, 256 k-points, bands at 115 k-points): 13 s on 16 vCPUs (AMD EPYC).", "Together these used 29 vCPU-minutes."]}}